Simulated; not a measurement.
{"formula": "Y2RuGa4Ge2", "space_group": "I4/mmm", "property": "Mössbauer parameters", "of": {"nucleus": "99Ru"}, "method": {"name": "r²SCAN", "program": "dft", "known_error": "In our tests its isomer shifts missed 11 measured ones by 0.06 mm/s on average, of a range of 1.9."}, "notes": ["The parameters are for atoms at rest. Velocities are for the γ ray of 89.4 keV. The coupling is eQVzz, for the excited level's tabulated quadrupole moment Q of +231 mb (Stone, IAEA, INDC(NDS)-0833, 2021).", "The isomer shift is against Ru metal, from the density at the nucleus by a straight line that is fitted to the measured shifts of 11 sites. Four of those are complex ions, which we calculated in salts of our own choice. We haven't compared this nucleus's calculated couplings with measured ones."], "caution": "Some of these results are doubtful; see the notes after them.", "structure": {"cell": {"a": 4.217, "c": 19.625}, "sites": [["Y", "4e", 0, 0, 0.1798], ["Ru", "2a", 0, 0, 0], ["Ga", "8g", 0, 0.5, 0.0685], ["Ge", "4e", 0, 0, 0.3305]], "relaxed_in": "r²SCAN", "starting_structure": "a calculated one, made by putting other elements into a structure from the Materials Project or the Crystallography Open Database and relaxing it with the learned potential PET-OMat"}, "values": {"sites": {"Ru": {"isomer_shift_mm_per_s": -0.33, "quadrupole_coupling_mm_per_s": 0.07, "Vzz_1e21_V_per_m2": 0.91, "asymmetry": 0, "Vzz_axis": "along c"}}}, "ground_state": {"method": "r²SCAN", "program": "dft", "energy_above_hull_meV_per_atom": 13, "magnetic_order": "none"}, "notes_on_the_results": {"notes": ["At Ru, a coarser mesh of k-points changes the quadrupole coupling by 0.01 mm/s.", "By Löwdin's projections, Ru's d orbitals hold 7.63 electrons, and dxy + dx²−y² − (dxz + dyz)/2 − dz² is +0.08, with z along the axis of Vzz. These counts move charge from anions to cations, so they compare only between sites with like neighbours, and to about 0.03 electron. A positive imbalance makes Vzz more positive, but uneven p orbitals, which aren't counted, often outweigh it."]}, "run_times": {"this_property": ["r²SCAN single point with electric field gradients (9 atoms, 2,352 k-points): 13 s on 16 vCPUs (AMD EPYC).", "r²SCAN single point with electric field gradients (9 atoms, 1,125 k-points): 29 s on 4 vCPUs (AMD EPYC).", "r²SCAN single point (9 atoms, 576 k-points): 23 s on 4 vCPUs (AMD EPYC).", "Together these used 6.9 vCPU-minutes."]}}